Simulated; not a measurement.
{"formula": "Zr2TiNb", "space_group": "P4/mmm", "property": "relaxed structure and formation energy", "method": {"name": "r²SCAN", "program": "dft", "known_error": "On alloys and other crystals with few anions or none in our tests, it missed measured formation enthalpies by 0.05 eV per atom and volumes by 1.5% on average. Its competing phases and elements may have used any of our builds. Put on one zero, their energies agreed within 0.13 meV per atom in nine of ten, but about one magnetic run in fifty ended in another state."}, "notes": ["The hull is built from a list of measured and predicted phases of these elements, in the same method. Most of those were relaxed by a learned potential and then loosely by DFT, which in a few left the potential's cell as it was.", "In our tests the cohesive energies of 22 transition metals missed by 0.4 eV per atom on average, and a compound carries its elements' errors in proportion.", "The states at the Fermi level are averaged over about 0.1 eV.", "The formation energy is relative to ω-Zr (lower in r²SCAN than its usual form), ω-Ti (lower in r²SCAN than its usual form) and bcc Nb.", "Our list of phases has no other structure of this formula, so none was compared.", "r²SCAN can give a metal moments that are too large, or that the real one lacks, and can choose the wrong order."], "structure": {"cell": {"a": 3.512, "c": 6.763}, "sites": [["Zr", "2g", 0, 0, 0.2523], ["Ti", "1c", 0.5, 0.5, 0], ["Nb", "1d", 0.5, 0.5, 0.5]], "relaxed_in": "r²SCAN", "before_relaxation": {"source": "a calculated one from the Alexandria database", "space_group": "P4/mmm", "cell": {"a": 3.438, "c": 6.848}, "sites": [["Zr", "2g", 0, 0, 0.2548], ["Ti", "1c", 0.5, 0.5, 0], ["Nb", "1d", 0.5, 0.5, 0.5]]}}, "values": {"formation_energy_eV_per_atom": 0.098, "energy_above_hull_meV_per_atom": 98, "cohesive_energy_eV_per_atom": 5.53, "band_gap_eV": 0.0, "states_at_fermi_level_per_eV_per_atom": 1.34, "unenhanced_sommerfeld_coefficient_mJ_per_K2_per_mol_of_atoms": 3.16, "density_g_per_cm3": 6.44, "volume_Å3_per_atom": 20.85, "magnetic_order": "antiferromagnetic", "kind_of_order_is_decided_in_this_method": true, "net_moment_μB_per_formula_unit": 0.0, "dimensions_of_bonding": 3, "is_polar": false, "nearest_neighbours_Å": {"Zr–Nb": 3.0, "Zr–Ti": 3.01}, "neighbours": {"Zr": "4 Nb at 3.00 Å, 4 Ti at 3.01 Å and 6 Zr (1 at 3.35, 1 at 3.41 and 4 at 3.51 Å)", "Ti": "8 Zr at 3.01 Å, 2 Nb at 3.38 Å and 4 Ti at 3.51 Å", "Nb": "8 Zr at 3.00 Å, 2 Ti at 3.38 Å and 4 Nb at 3.51 Å"}, "lowest_mixture_of_other_formulas": [{"formula": "Zr", "share_of_atoms": 0.5}, {"formula": "Nb", "share_of_atoms": 0.25}, {"formula": "Ti", "share_of_atoms": 0.25}], "energy_above_that_mixture_meV_per_atom": 98}, "notes_on_the_results": {"notes": ["DFT reaches this structure both by itself and after a learned potential has taken the relaxation's first steps. No distortion of lower symmetry was looked for, except any that an order of spins or orbitals brings, so the crystal may be unstable against one."]}, "run_times": {"relaxation_and_ground_state": ["The learned potential PET-MAD, first guess at the structure, which DFT may not use (4 atoms): 18 s on 4 vCPUs (AMD EPYC).", "r²SCAN single point, 11 runs: from 4 s (4 atoms, 128 k-points, spin-polarised) to 14 s (8 atoms, 490 k-points, spin-polarised) on 4 vCPUs (AMD EPYC), summing to 84 s.", "r²SCAN relaxation, 3 runs (4 atoms, spin-polarised): from 7 s (192 k-points, 4 steps) to 16 s (486 k-points, 7 steps) on 4 vCPUs (AMD EPYC), summing to 35 s.", "r²SCAN relaxation, 3 runs (spin-polarised): from 11 s (8 atoms, 256 k-points, 6 steps) to 24 s (4 atoms, 2,560 k-points, 6 steps) on 16 vCPUs, summing to 50 s.", "r²SCAN single point with band energies (8 atoms, 490 k-points, bands at 144 k-points, spin-polarised): 8 s on 16 vCPUs (AMD EPYC).", "Together these used 25 vCPU-minutes."]}}